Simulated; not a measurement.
{"formula": "K2PdH4", "space_group": "I4/mmm", "property": "large polarons", "method": {"name": "r²SCAN, by Fröhlich's model and Feynman's solution of it, from the band masses, the Born charges and the vibrations at Γ", "program": "dft", "known_error": "In our tests on six simple semiconductors and halides, the electrons' coupling lay within 20% of the value that follows from measurements in five (listed by Devreese, arXiv:cond-mat/0004497) and was half of it in CuCl (whose measured phonon we took from memory), and holes, edges of d or f bands and compounds of Pb, Bi or Po weren't tested."}, "notes": ["Masses are in electron masses, at the polar phonons' energy from each band edge, and α is the Fröhlich coupling. The model leaves out short-range forces, which can trap a carrier whatever its α.", "Here k is in the reciprocal vectors of the cell that is given.", "The remaining notes are on the crystal's structure and ground state.", "The gap in r²SCAN is typically 20 to 30% too narrow, by our tests."], "caution": "Some of these results are doubtful; see the notes after them.", "structure": {"cell": {"a": 5.833, "c": 7.614}, "sites": [["K", "4d", 0, 0.5, 0.25], ["Pd", "2a", 0, 0, 0], ["H", "8h", 0.1996, 0.1996, 0]], "relaxed_in": "r²SCAN", "starting_structure": "a calculated one from the Materials Project"}, "values": {"electron_frohlich_coupling": 4.18, "electron_polaron_binding_meV": 129, "electron_polaron_mass_m_e": 2.8, "hole_frohlich_coupling": null, "hole_polaron_binding_meV": null, "hole_polaron_mass_m_e": null, "mean_longitudinal_polar_phonon_meV": 29}, "ground_state": {"method": "r²SCAN", "program": "dft", "energy_above_hull_meV_per_atom": 0, "magnetic_order": "none"}, "notes_on_the_results": {"notes": ["ε∞ is 2.74 and ε₀ is 5.51, and 1/ε∞ − 1/ε₀, as a mean over directions, is 0.183. The longitudinal polar modes that screen most lie between 19 and 196 meV. One mean stands for them only roughly.", "Electrons, at the zone-boundary point k = (0, 0, 1): the conductivity mass is 0.89, and α uses ⟨√m⟩² = 0.95. Summed over the polar modes, α is 4.18, and with a mean phonon of 29 meV the length √(ħ/2mω) is 11.7 Å. The polaron is bound by 129 meV, and its mass is 2.8. By direction and band, the masses run from about 0.68 to 2.1 or more, so one mass stands for them only roughly. Another valley at the zone-boundary point k = (0.5, 0.5, 0.5), 0.11 eV further from the gap, is left out.", "Holes, at the zone-boundary point k = (0, 0, 1): the conductivity mass is 6.6, and α uses ⟨√m⟩² = 12. Summed over the polar modes, α is 14.91, and with a mean phonon of 30 meV the length √(ħ/2mω) is 3.3 Å. The polaron is bound by 788 meV, and its mass is 97000. With the band's anisotropy, the coupling is taken to add to the polaron's mass as α = 29.70 would in a round band. By direction and band, the masses run from about 1.8 to 62 or more, so one mass stands for them only roughly. The polaron's binding and mass are unsure, since so strongly coupled a carrier may well trap itself and hop, which a large polaron's model doesn't describe. None of these numbers for the holes counts as a value, since in r²SCAN another valley at a point near k = (0.5, 0.5, 0.5), or a flat stretch of the band, lies within 0.05 eV of their edge, and the model leaves that out."]}, "run_times": {"this_property": ["r²SCAN DFPT Γ-point phonons, permittivity and Born charges with their ground state (7 atoms, 75 k-points, further k-points of its own for the field's response): 26 s on 4 vCPUs (AMD EPYC).", "r²SCAN single point with band energies, 7 runs (7 atoms, 75 k-points): from 4 s (bands at 9 k-points) to 7 s (bands at 1 k-point) on 4 vCPUs (AMD EPYC), summing to 38 s.", "Together these used 4.3 vCPU-minutes."]}}